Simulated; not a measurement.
{"series": "added F (2 for each (1×1) cell), on bare fcc (100) faces of the class: metal", "what_changes": "the material, and with it the slab's cell and thickness", "about": "These values are gathered from the members' own records, and the series may have further members that aren't given here. A pair of members is compared in the methods that have both. The methods disagree on it if two put it in opposite orders, each by more than any stated margin, and it's otherwise too close to tell if one is within that margin. Signs are counted likewise. A percentage is null where the mean size is within the margin. Agreement between methods doesn't show that they're right.", "quantities": [{"quantity": "the mean energy of 1/2 F₂(g) → F(surface), in eV", "methods_and_checks": ["r²SCAN+rVV10, on the lowest structures that a search on learned potentials and DFT's relaxations found. A mean or a change counts from the starting surface. RPBE and rev-vdW-DF2 are single points on the r²SCAN+rVV10 structures and lattice, and of those only rev-vdW-DF2 has dispersion. The cell keeps the untreated lattice, so a modified layer can be strained. Energies have no zero-point, thermal or spin–orbit terms, and none is a barrier. Against measurements, r²SCAN+rVV10 overbound atoms on metals by a mean 12% of their bonds (28% for halogens), where RPBE erred by 5%, and its shifts of levels were off by 38%. Both missed our marks."], "members": [{"member": "bare Ag(100), at 24.1 per nm²", "note": "Back bonds broken in the cell: 92. Added atoms that lie beneath a neighbour: 20. Atoms other than H, N, O, S and halogens that lie over 1.2 Å from the starting places that they best match: 32 Ag (up to 2.8 Å; 24 lifted by over 1.5 Å, and at most 2.0). With so many moved, another matching of the atoms could give far fewer broken and new bonds. New bonds among the surface's own atoms: 24 Ag–Ag. The added atoms have parted a group of 16 of its own atoms from the rest, so which atom came from where is unsure.", "r²SCAN+rVV10": -2.64, "RPBE": -1.94, "rev-vdW-DF2": -2.25}, {"member": "bare Al(100), at 25.1 per nm²", "note": "Back bonds broken in the cell: 60. Added atoms that lie beneath a neighbour: 8. Atoms other than H, N, O, S and halogens that lie over 1.2 Å from the starting places that they best match: 12 Al (up to 3.8 Å; 12 lifted by over 1.5 Å, and at most 2.4). With so many moved, another matching of the atoms could give far fewer broken and new bonds. New bonds among the surface's own atoms: 4 Al–Al.", "r²SCAN+rVV10": -5.01, "RPBE": -4.37, "rev-vdW-DF2": -4.73}, {"member": "bare Au(100), at 23.8 per nm²", "note": "Back bonds broken in the cell: 50. Added atoms that lie beneath a neighbour: 16. Atoms other than H, N, O, S and halogens that lie over 1.2 Å from the starting places that they best match: 8 Au (up to 2.9 Å; 8 lifted by over 1.5 Å, and at most 2.7). With so many moved, another matching of the atoms could give far fewer broken and new bonds.", "r²SCAN+rVV10": -1.77, "RPBE": -1.35, "rev-vdW-DF2": -1.57}, {"member": "bare Ir(100), at 27.2 per nm²", "note": "Back bonds broken in the cell: 26. Added atoms that lie beneath a neighbour: 6. Atoms other than H, N, O, S and halogens that lie over 1.2 Å from the starting places that they best match: 4 Ir (up to 4.7 Å; 4 lifted by over 1.5 Å, and at most 4.0).", "r²SCAN+rVV10": -2.3, "RPBE": -1.75, "rev-vdW-DF2": -2.05}, {"member": "bare Pd(100), at 26.4 per nm²", "note": "Back bonds broken in the cell: 72. Added atoms that lie beneath a neighbour: 16. Atoms other than H, N, O, S and halogens that lie over 1.2 Å from the starting places that they best match: 12 Pd (up to 3.3 Å; 8 lifted by over 1.5 Å, and at most 3.2). With so many moved, another matching of the atoms could give far fewer broken and new bonds. Its own record lists a doubt.", "r²SCAN+rVV10": -2.22, "RPBE": -1.67, "rev-vdW-DF2": -1.94}, {"member": "bare Rh(100), at 27.9 per nm²", "note": "Back bonds broken in the cell: 55. Added atoms that lie beneath a neighbour: 16. Atoms other than H, N, O, S and halogens that lie over 1.2 Å from the starting places that they best match: 8 Rh (up to 4.5 Å; 8 lifted by over 1.5 Å, and at most 3.1). With so many moved, another matching of the atoms could give far fewer broken and new bonds. New bonds among the surface's own atoms: 2 Rh–Rh. Its own record lists a doubt.", "r²SCAN+rVV10": -2.46, "RPBE": -1.88, "rev-vdW-DF2": -2.14}], "agreement": {"margin": 0.03, "all methods": {"on_each_member's_sign": {"agree": 6, "disagree": 0}, "on_each_pair's_order": {"agree": 15, "disagree": 0}}, "RPBE against r²SCAN+rVV10": {"on_each_member's_sign": {"agree": 6, "disagree": 0}, "on_each_pair's_order": {"agree": 15, "disagree": 0}, "mean_difference": 0.573, "mean_absolute_difference_as_percent_of_the_mean_size": 21.0, "mean_absolute_difference_in_changes_between_members_as_percent_of_their_mean_size": 9.6}, "rev-vdW-DF2 against r²SCAN+rVV10": {"on_each_member's_sign": {"agree": 6, "disagree": 0}, "on_each_pair's_order": {"agree": 15, "disagree": 0}, "mean_difference": 0.287, "mean_absolute_difference_as_percent_of_the_mean_size": 10.5, "mean_absolute_difference_in_changes_between_members_as_percent_of_their_mean_size": 6.6}}}, {"quantity": "the change of the work function, in eV", "methods_and_checks": ["r²SCAN+rVV10, on the lowest structures that a search on learned potentials and DFT's relaxations found. A mean or a change counts from the starting surface. RPBE and rev-vdW-DF2 are single points on the r²SCAN+rVV10 structures and lattice, and of those only rev-vdW-DF2 has dispersion. The cell keeps the untreated lattice, so a modified layer can be strained. Energies have no zero-point, thermal or spin–orbit terms, and none is a barrier. Against measurements, r²SCAN+rVV10 overbound atoms on metals by a mean 12% of their bonds (28% for halogens), where RPBE erred by 5%, and its shifts of levels were off by 38%. Both missed our marks. A rebuilt layer's shift of levels depends on the structure that its search ended in, which all the methods share. In 76 such layers a second search moved it by a mean 22% (0.24 eV) in r²SCAN+rVV10, and by up to 2 eV, with a change of sign. It moved 78 plain overlayers' shifts by a mean 4%, and seven of those by 0.05 to 0.5 eV."], "members": [{"member": "bare Ag(100), at 24.1 per nm²", "r²SCAN+rVV10": 1.02, "RPBE": 1.02, "rev-vdW-DF2": 1.03}, {"member": "bare Al(100), at 25.1 per nm²", "r²SCAN+rVV10": 0.18, "RPBE": 0.19, "rev-vdW-DF2": 0.25}, {"member": "bare Au(100), at 23.8 per nm²", "r²SCAN+rVV10": 2.5, "RPBE": 2.49, "rev-vdW-DF2": 2.41}, {"member": "bare Ir(100), at 27.2 per nm²", "r²SCAN+rVV10": 2.22, "RPBE": 2.11, "rev-vdW-DF2": 2.07}, {"member": "bare Pd(100), at 26.4 per nm²", "note": "Its own record lists a doubt.", "r²SCAN+rVV10": 1.62, "RPBE": 1.42, "rev-vdW-DF2": 1.32}, {"member": "bare Rh(100), at 27.9 per nm²", "note": "Its own record lists a doubt.", "r²SCAN+rVV10": 1.49, "RPBE": 1.52, "rev-vdW-DF2": 1.43}], "agreement": {"margin": 0.03, "all methods": {"on_each_member's_sign": {"agree": 6, "disagree": 0}, "on_each_pair's_order": {"agree": 14, "disagree": 1}}, "RPBE against r²SCAN+rVV10": {"on_each_member's_sign": {"agree": 6, "disagree": 0}, "on_each_pair's_order": {"agree": 14, "disagree": 1}, "mean_difference": -0.0467, "mean_absolute_difference_as_percent_of_the_mean_size": 4.0, "mean_absolute_difference_in_changes_between_members_as_percent_of_their_mean_size": 9.9}, "rev-vdW-DF2 against r²SCAN+rVV10": {"on_each_member's_sign": {"agree": 6, "disagree": 0}, "on_each_pair's_order": {"agree": 14, "disagree": 1}, "mean_difference": -0.0867, "mean_absolute_difference_as_percent_of_the_mean_size": 7.5, "mean_absolute_difference_in_changes_between_members_as_percent_of_their_mean_size": 15.4}}}]}